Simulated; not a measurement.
{"formula": "ZnSnSbP", "space_group": "Cc", "property": "Raman spectrum", "method": {"name": "harmonic modes at Γ, from force constants by displacements in r²SCAN+rVV10, and Born charges and Raman tensors by perturbation theory in r²SCAN, with Placzek's formula for a powder's areas at 532 nm and 300 K, off resonance", "program": "The DFT code, with our own scripts for the modes, their symmetries and their areas", "known_error": "In our tests on 40 insulators, half of 110 measured Raman lines were met within 1.4%, and nine in ten within 7%."}, "notes": ["Strongest means of largest area. Widths aren't calculated, and a narrow line may stand taller.", "Only a few kinds of bond are examined in naming a mode's motion, so it may also stretch others.", "Stability away from Γ wasn't calculated.", "The values leave out spin–orbit coupling.", "The remaining notes are on the crystal's structure and ground state.", "Without spin–orbit coupling, a narrow gap in r²SCAN+rVV10 of a compound of Sb, Te, Hg or Tl can be too wide as well as too narrow."], "caution": "Some of these results are doubtful; see the notes after them.", "structure": {"cell": {"a": 8.429, "b": 8.431, "c": 7.268, "beta": 125.34}, "sites": [["Zn", "4a", 0, 0.1494, 0], ["Sn", "4a", 0.0378, 0.3886, 0.5008], ["Sb", "4a", 0.1316, 0.1097, 0.7513], ["P", "4a", 0.1564, 0.3652, 0.2499]], "relaxed_in": "r²SCAN+rVV10", "starting_structure": "a calculated one from the Open Quantum Materials Database"}, "values": {"lines_allowed_by_symmetry": 21, "strongest_line_cm-1": null, "strongest_line_percent_of_area": null, "strongest_line_efficiency_1e-9_per_cm_per_sr": null, "total_efficiency_1e-9_per_cm_per_sr": null, "lines": [{"frequency_cm-1": 60, "symmetry": "A′", "area_percent_of_strongest": null, "kinetic_energy_and_motion": "Sb 41%, Sn 32%, Zn 24%"}, {"frequency_cm-1": 60, "symmetry": "A″", "area_percent_of_strongest": null, "kinetic_energy_and_motion": "Sb 41%, Sn 32%, Zn 23%"}, {"frequency_cm-1": 85, "symmetry": "A″", "area_percent_of_strongest": null, "kinetic_energy_and_motion": "Sb 46%, Zn 26%, Sn 24%"}, {"frequency_cm-1": 86, "symmetry": "A′", "area_percent_of_strongest": null, "kinetic_energy_and_motion": "Sn 55%, Zn 21%, Sb 15%"}, {"frequency_cm-1": 90, "symmetry": "A″", "area_percent_of_strongest": null, "kinetic_energy_and_motion": "Sn 48%, Zn 31%"}, {"frequency_cm-1": 92, "symmetry": "A′", "area_percent_of_strongest": null, "kinetic_energy_and_motion": "Zn 57%, P 15%"}, {"frequency_cm-1": 160, "symmetry": "A′", "area_percent_of_strongest": null, "kinetic_energy_and_motion": "Zn 66%, Sn 33%"}, {"frequency_cm-1": 160, "symmetry": "A″", "area_percent_of_strongest": null, "kinetic_energy_and_motion": "Zn 73%, Sn 26%"}, {"frequency_cm-1": 172, "symmetry": "A″", "area_percent_of_strongest": null, "kinetic_energy_and_motion": "Sb 60%, Sn 25%"}, {"frequency_cm-1": 172, "symmetry": "A′", "area_percent_of_strongest": null, "kinetic_energy_and_motion": "Sb 61%, Sn 22%"}, {"frequency_cm-1": 178, "symmetry": "A″", "area_percent_of_strongest": null, "kinetic_energy_and_motion": "Sb 52%, Zn 33%"}, {"frequency_cm-1": 190, "symmetry": "A″", "area_percent_of_strongest": null, "kinetic_energy_and_motion": "Sn 50%, Zn 34%"}, {"frequency_cm-1": 190, "symmetry": "A′", "area_percent_of_strongest": null, "kinetic_energy_and_motion": "Sb 42%, Sn 29%, Zn 28%"}, {"frequency_cm-1": 192, "symmetry": "A′", "area_percent_of_strongest": null, "kinetic_energy_and_motion": "Sb 51%, Zn 28%, Sn 21%"}, {"frequency_cm-1": 193, "symmetry": "A″", "area_percent_of_strongest": null, "kinetic_energy_and_motion": "Sb 38%, Zn 32%, Sn 30%"}, {"frequency_cm-1": 299, "symmetry": "A″", "area_percent_of_strongest": null, "kinetic_energy_and_motion": "P 87%; stretches Zn–P"}, {"frequency_cm-1": 300, "symmetry": "A′", "area_percent_of_strongest": null, "kinetic_energy_and_motion": "P 87%"}, {"frequency_cm-1": 320, "symmetry": "A″", "area_percent_of_strongest": null, "kinetic_energy_and_motion": "P 90%; stretches Zn–P"}, {"frequency_cm-1": 322, "symmetry": "A′", "area_percent_of_strongest": null, "kinetic_energy_and_motion": "P 82%"}, {"frequency_cm-1": 330, "symmetry": "A″", "area_percent_of_strongest": null, "kinetic_energy_and_motion": "P 86%; stretches Zn–P"}, {"frequency_cm-1": 331, "symmetry": "A′", "area_percent_of_strongest": null, "kinetic_energy_and_motion": "P 78%, Zn 20%; stretches Zn–P"}], "optical_modes_by_where_symmetry_allows_them": {"Raman and infrared": "10A′ + 11A″"}, "mean_electronic_permittivity": 14.03}, "ground_state": {"method": "r²SCAN+rVV10", "program": "dft", "energy_above_hull_meV_per_atom": 24, "magnetic_order": "none"}, "notes_on_the_results": {"notes": ["In r²SCAN+rVV10 the least direct gap is only 0.59 eV, under our limit of 0.7 eV, below which a response of third order depends strongly on the gap, and may not be converged. So the lines' areas are unsettled, and nothing that rests on them counts as a value.", "By the unsettled areas, the line of largest area, at 300 cm⁻¹ and of symmetry A′, has an efficiency of 16969 × 10⁻⁹ per cm and steradian, and 20% of the area of all the transverse lines. Together, they have 84991 × 10⁻⁹ per cm and steradian.", "A spectrum might not resolve the strongest and the line at 299.0 cm⁻¹. As one line, they would have an efficiency of 24182 × 10⁻⁹ per cm and steradian, but only vibrations that symmetry makes equal count as one line here.", "In the vibration at 300 cm⁻¹, with the largest move of an atom taken as 0.1 Å, the first-order changes of length include +0.06 Å for Zn–P (2.36 to 2.37 Å long) and −0.08 to −0.06 Å for Sn–P (2.54 to 2.55 Å long).", "With a least direct gap of only 0.59 eV in r²SCAN+rVV10, the Raman strengths are rough, and in our test a gap of 1.2 eV gave ZnO the wrong strongest line. They grow fast as a gap narrows, so any error in the gap shows in them, and a laser of 2.33 eV that is near the real gap, or above it, gives other strengths, by resonance.", "Polar modes are given at their transverse frequencies, with only the Raman area that is scattered within about 15 cm⁻¹ of those. Their longitudinal and oblique waves scatter at other frequencies, up to 343 cm⁻¹, and are left out of the lines, the total and the shares."]}, "run_times": {"this_property": ["r²SCAN+rVV10 finite-difference Γ-point phonons with their ground state (8 atoms, 200 k-points): 1.9 min on 16 vCPUs (AMD EPYC).", "r²SCAN DFPT permittivity and Born charges with their ground state (8 atoms, 200 k-points, further k-points of its own for the field's response): 2.3 min on 16 vCPUs (AMD EPYC).", "r²SCAN DFPT Raman tensors and χ⁽²⁾ with their ground state (8 atoms, 4×4×4 k-mesh, 1,053-point k-mesh for the density and further k-points of its own for the field's response): 48 min on 16 vCPUs (AMD EPYC).", "Together these used 14 vCPU-hours."]}}